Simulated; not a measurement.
{"formula": "NaMoO3(IO3)", "space_group": "P2_1", "property": "refractive index and optical absorption", "method": {"name": "r²SCAN by independent particles, moved to HSE06's gap, without excitons, local fields, phonons or spin–orbit coupling", "program": "dft", "known_error": "In our tests on 54 crystals with direct gaps over 1.2 eV, it missed the refractive index measured below the gap by 3% on average, while Abbe numbers were about a quarter too high, and absorption near the edge was often only half the measured."}, "notes": ["If p, d or f levels of I form a band edge, spin–orbit coupling mixes them, which can brighten a weak or forbidden transition, though not one that parity forbids, and can shrink the spread between polarisations.", "The onsets share the error of HSE06's gap. In our tests on 25 oxides of early transition metals to which it gave 2 to 4 eV, HSE06 missed the measured gap, mostly an edge of absorption, by 0.4 eV on average, and was usually too wide.", "Coordinates of k are in the reciprocal axes of the conventional cell.", "The remaining notes are on the crystal's structure and ground state.", "The gap in r²SCAN is typically 20 to 30% too narrow, by our tests."], "values": {"refractive_index_at_long_wavelengths": 2.01, "electronic_permittivity": 4.03, "refractive_index_at_589_nm": 2.07, "refractive_index_at_589_nm_by_polarisation": {"along b": 1.99, "at 27° from c": 2.07, "at 14° from a": 2.15}, "birefringence_at_long_wavelengths": 0.14, "birefringence_at_589_nm": 0.157, "abbe_number": 21, "onset_of_direct_absorption_at_1_per_μm_eV": 4.1, "onset_above_band_gap_eV": 0.44, "onset_of_direct_absorption_at_10_per_μm_eV": 4.77, "direct_absorption_at_589_nm_per_μm": 0, "efficiency_of_an_ideal_solar_cell_0.5_μm_thick_by_direct_absorption_percent": 0.0}, "structure": {"cell": {"a": 5.426, "b": 5.498, "c": 9.244, "beta": 102.87}, "sites": [["Na", "2a", -0.001, 0, 0.3949], ["Mo", "2a", 0.2412, 0.1465, 0.9732], ["I", "2a", 0.4378, 0.4104, 0.3286], ["O", "2a", 0.0014, 0.9321, 0.9752], ["O", "2a", 0.1645, 0.2548, 0.795], ["O", "2a", 0.2359, 0.8332, 0.6121], ["O", "2a", 0.3182, 0.1428, 0.2139], ["O", "2a", 0.3233, 0.3118, 0.4877], ["O", "2a", 0.4993, 0.4492, 0.0343]], "relaxed_in": "r²SCAN", "starting_structure": "a calculated one from the Open Quantum Materials Database"}, "ground_state": {"method": "r²SCAN", "program": "dft", "energy_above_hull_meV_per_atom": 9, "magnetic_order": "none"}, "notes_on_the_results": {"notes": ["Every transition is moved up by 0.94 eV, which makes the least direct gap 3.78 eV, as in HSE06. The band gap in HSE06 is 3.66 eV, and without phonons nothing is absorbed between the two.", "The transition across r²SCAN's least direct gap, at a point near k = (0.12, 0, −0.32), is forbidden or nearly so: its Kane energy 2|p|²/m is under 0.01 eV. The first transition at that point whose mean Kane energy is 1 eV or more lies 1.13 eV higher.", "Direct absorption that is under 1 per μm, but can still matter in a thick piece, begins at the least direct gap of 3.78 eV.", "Some polarisation reaches 1 per μm at 4.07 eV, and at 4.21 eV all of them do, a spread of 0.14 eV. The first polarisation lies along b and the last at 6° from c, 90° apart.", "Up to 11 eV, the mean ε₂, smoothed by 0.1 eV, has peaks of 6.9 at 5.6 eV and 4.7 at 8.1 eV.", "Spin–orbit coupling, which is left out, narrows the band gap by 0.06 eV, but hardly changes the least direct one."]}, "run_times": {"this_property": ["HSE06 single point with band energies (18 atoms, 36 k-points, bands at 7 k-points): 36 s on 16 vCPUs (Intel Xeon).", "r²SCAN single point with independent-particle optics (18 atoms, 60 k-points, 143 bands, k·p interpolation between the k-points): 2.7 min on 4 vCPUs (Intel Xeon).", "r²SCAN single point with independent-particle optics (18 atoms, 60 k-points, 1 k-point for the optics, 40 empty bands): 85 s on 4 vCPUs (Intel Xeon).", "Together these used 26 vCPU-minutes."]}}